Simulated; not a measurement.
{"formula": "Na2CaI2Br2", "space_group": "C2/m", "property": "effective masses", "method": {"name": "r²SCAN+rVV10 without spin–orbit coupling or phonons, as the bare bands' conductivity masses, averaged over each edge's carriers at 300 K", "program": "The DFT code and BoltzTraP2 26.3.1", "known_error": "In our tests against HSE06 with spin–orbit coupling, r²SCAN's mean masses were 8% off for the electrons of 12 semiconductors and 13% off for the holes of nine, which were mostly too light."}, "notes": ["A carrier's mass is the harmonic mean over directions.", "The distance to the next band is the least at one k-point, among the states within 0.1 eV of the edge.", "Spin–orbit coupling on its heavy atoms can change the masses markedly.", "Coordinates of k are in the reciprocal axes of the conventional cell.", "The remaining notes are on the crystal's structure and ground state.", "The gap of a halide in r²SCAN+rVV10 is typically 25 to 35% too narrow, by our tests.", "With spin–orbit coupling a gap in r²SCAN+rVV10 is usually too narrow, so it needn't be nearer the real one than the gap without."], "caution": "Some of these results are doubtful; see the notes after them.", "values": {"electron_mass_mₑ": 0.68, "electron_masses_by_direction_mₑ": {"along b": 0.38, "at 16° from [10−1]": 0.96, "at 23° from [101]": 1.4}, "electron_density_of_states_mass_mₑ": 0.89, "effective_density_of_conduction_states_at_300_K_per_cm3": 2.1e+19, "conduction_bottom_at": "Γ", "distance_to_the_next_conduction_band_eV": 0.26, "hole_mass_mₑ": 1.3, "hole_masses_by_direction_mₑ": {"along b": 0.56, "at 5° from a": 2.0, "at 5° from the normal to the ab plane": 12}, "hole_density_of_states_mass_mₑ": 2.6, "effective_density_of_valence_states_at_300_K_per_cm3": 1.1e+20, "valence_top_at": "zone-boundary point k = (1, 0, −0.5)", "distance_to_the_next_valence_band_eV": 0.08}, "structure": {"cell": {"a": 15.323, "b": 4.287, "c": 7.672, "beta": 114.38}, "sites": [["Na", "4i", 0.2747, 0, 0.2789], ["Ca", "2a", 0, 0, 0], ["I", "4i", 0.1129, 0, 0.4318], ["Br", "4i", 0.3681, 0, 0.0098]], "relaxed_in": "r²SCAN+rVV10", "starting_structure": "a calculated one from the Alexandria database"}, "ground_state": {"method": "r²SCAN+rVV10", "program": "dft", "energy_above_hull_meV_per_atom": 57, "magnetic_order": "none"}, "notes_on_the_results": {"notes": ["With spin–orbit coupling the conduction bottom is at the zone-boundary point k = (1, 0, 0), so the electrons' masses may differ from these.", "With spin–orbit coupling the valence top is at Γ, so the holes' masses may differ from these."]}, "run_times": {"this_property": ["r²SCAN+rVV10 single point with band energies (7 atoms, 48 k-points, bands at 72 k-points): 18 s on 4 vCPUs (Intel Xeon).", "r²SCAN+rVV10 single point with band energies, 4 runs (7 atoms, 48 k-points): from 7 s (bands at 259 k-points) to 24 s (bands at 279 k-points) on 16 vCPUs (Intel Xeon), summing to 54 s.", "BoltzTraP2, band interpolation and Boltzmann transport (7 atoms, 5 bands, 578 irreducible k-points): 5 s on 4 vCPUs (AMD EPYC).", "Together these used 16 vCPU-minutes."]}}